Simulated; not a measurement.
{"formula": "CaLaCo", "space_group": "C2/m", "property": "Bader charges", "method": {"name": "r²SCAN+rVV10, with Bader's analysis of the density", "program": "our DFT code", "known_error": "In our tests on over 100 crystals, our DFT code's and VASP's mean charges of an element differed by 0.01 e in the median, and by about 0.3 e at most, in perchlorates, where our DFT code's match a calculation with all the electrons."}, "notes": ["A Bader charge is not an oxidation state: in a salt it's usually smaller, and in an alloy it also counts how the atoms share the space.", "Our own script averages the atoms' charges, and gives any maximum of the density on a bond between two like atoms of a non-metal or metalloid to those atoms.", "Electrons between the atoms, as in an electride, count as an atom's unless the density has a maximum there.", "The remaining notes are on the crystal's structure and ground state.", "r²SCAN puts the magnetic metals Cr, Fe and Co too low in energy beside many of their compounds, so one that has been made can seem unstable, most of all where that element is among its competing phases.", "r²SCAN+rVV10 can give a metal moments that are too large, or that the real one lacks, and can choose the wrong order."], "caution": "The crystal's structure or ground state is in some doubt; see the notes after the results.", "values": {"mean_charges_e": {"Ca": 1.03, "La": 0.32, "Co": -1.27}, "mean_basin_volumes_Å3": {"Ca": 21.7, "La": 40.3, "Co": 25.0}, "electrons_outside_the_atoms_per_formula_unit": 0.08}, "structure": {"cell": {"a": 14.862, "b": 3.81, "c": 6.351, "beta": 100.25}, "sites": [["Ca", "4i", 0.0852, 0, 0.2806], ["La", "4i", 0.3399, 0, 0.1931], ["Co", "4i", 0.2513, 0, 0.5955]], "relaxed_in": "r²SCAN+rVV10", "starting_structure": "a calculated one from the Alexandria database"}, "ground_state": {"method": "r²SCAN+rVV10", "program": "our DFT code", "energy_above_hull_meV_per_atom": 121, "magnetic_order": "antiferromagnetic"}, "notes_on_the_results": {"notes": ["The density has maxima away from the nuclei, whose 0.08 electrons per formula unit belong to no atom.", "The remaining notes are on the crystal's structure and ground state.", "Another structure of this formula, one built by analogy with a form of NaLaCo, in space group P-3m1, lies 89 meV per atom below the crystal."]}, "run_times": {"this_property": ["Our DFT code, r²SCAN+rVV10 single point with Bader charges (12 atoms, 320 k-points, spin-polarised): 2.3 min on 16 vCPUs (Intel Xeon)."]}}